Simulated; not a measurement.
{"formula": "Li4Tb3BiSe8", "space_group": "R-3m", "property": "band gap", "method": {"name": "HSE06, without phonons or spin–orbit coupling, but for the values that name the coupling", "program": "Our DFT code (and our DFT code for the ground state's spin–orbit coupling)", "known_error": "In our tests on 56 compounds of Tl, Pb or Bi, HSE06 without spin–orbit coupling missed the measured gap by 0.5 eV on average, and was usually too wide."}, "notes": ["Whether the gap is direct is left open, since the calculated cell is nearly 4 copies of a smaller one, whose bands it folds together.", "Real 4f levels can lie within the gap, and absorb light below it.", "In our tests on 16 gaps under 4 eV, HSE06 with the coupling was 0.2 eV narrower than measured on average, and it can be 1 eV narrower in an ionic crystal.", "The remaining notes are on the crystal's structure and ground state.", "Tb is calculated as trivalent, with its 4f electrons held in the core, so their moment and levels are left out. Its PAW file is pslibrary's, regenerated with an added f projector that was set by agreement with VASP."], "structure": {"cell": {"a": 8.183, "c": 19.551}, "sites": [["Li", "3a", 0, 0, 0], ["Li", "9e", 0.5, 0, 0], ["Tb", "9d", 0.5, 0, 0.5], ["Bi", "3b", 0, 0, 0.5], ["Se", "6c", 0, 0, 0.2502], ["Se", "18h", 0.1644, 0.8356, 0.0816]], "relaxed_in": "r²SCAN", "starting_structure": "a calculated one from the Alexandria database"}, "values": {"band_gap_eV": 2.57, "gap_type": null, "least_direct_gap_eV": null, "band_gap_with_spin_orbit_eV": 2.22}, "ground_state": {"method": "r²SCAN", "program": "Our DFT code, and our DFT code for spin–orbit coupling", "energy_above_hull_meV_per_atom": 4, "band_gap_eV": 2.24, "band_gap_with_spin_orbit_eV": 1.89, "magnetic_order_without_4f_moments": "none"}, "notes_on_the_results": {"notes": ["The gap with spin–orbit coupling is HSE06's, less the 0.35 eV that the coupling takes from the gap in r²SCAN on this structure. That is only an estimate. HSE06 itself wasn't run with the coupling, which the build that ran it can't add with 4f electrons in the core.", "The remaining notes are on the crystal's structure and ground state.", "The earlier builds can't add it with PAW files that hold 4f electrons in the core. The two runs' gaps are 1.88 eV with the coupling and 2.23 eV without it, and the gap that is given adds that change to the ground state's own."]}, "run_times": {"this_property": ["Our DFT code, HSE06 single point with band energies (16 atoms, 3×3×3 k-mesh, bands at 3 k-points): 2.4 min on 16 vCPUs (Intel Xeon)."]}}